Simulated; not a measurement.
{"formula": "Sc2O3", "space_group": "Ia-3", "property": "Bader charges", "method": {"name": "r²SCAN, with Bader's analysis of the density", "program": "our DFT code", "known_error": "In our tests on over 100 crystals, our DFT code's and VASP's mean charges of an element differed by 0.01 e in the median, and by about 0.3 e at most, in perchlorates, where our DFT code's match a calculation with all the electrons."}, "notes": ["A Bader charge is not an oxidation state: in a salt it's usually smaller, and in an alloy it also counts how the atoms share the space.", "Our own script averages the atoms' charges, and gives any maximum of the density on a bond between two like atoms of a non-metal or metalloid to those atoms.", "The remaining notes are on the crystal's structure and ground state.", "The gap in r²SCAN is typically 20 to 30% too narrow, by our tests."], "caution": "The crystal's structure or ground state is in some doubt; see the notes after the results.", "values": {"mean_charges_e": {"Sc": 2.09, "O": -1.4}, "mean_basin_volumes_Å3": {"Sc": 8.6, "O": 14.1}}, "structure": {"cell": {"a": 9.836}, "sites": [["Sc", "8a", 0, 0, 0], ["Sc", "24d", 0.2859, 0, 0.25], ["O", "48e", 0.0955, 0.1415, 0.6311]], "relaxed_in": "r²SCAN", "starting_structure": "a measured one from the Crystallography Open Database"}, "ground_state": {"method": "r²SCAN", "program": "our DFT code", "energy_above_hull_meV_per_atom": 0, "magnetic_order": "none"}, "notes_on_the_results": {"notes": ["The remaining notes are on the crystal's structure and ground state.", "Only estimates put some other structures of this formula higher, so one may still be lower. They rest partly on a stored DFT result in ABINIT's r²SCAN, shifted by a fit to the scale of our DFT code's r²SCAN, and partly on a structure that a learned potential relaxed, and DFT didn't."]}, "run_times": {"this_property": ["Our DFT code, r²SCAN single point with Bader charges (40 atoms, 5×5×5 k-mesh): 20 s on 16 vCPUs (AMD EPYC)."]}}